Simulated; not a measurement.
{"material": "amorphous SiO₂/largely crystalline HfO₂ with an oxide layer of 75% Al and 25% P", "family": "dipole layers between amorphous silica and largely crystalline hafnia", "design": {"dopant": "Al", "codopant": "P", "share": 25}, "added_cations_1e14_per_cm2": {"Al": 5.44, "P": 1.81}, "method": "Learned potentials made this structure. NEP89 quenched the two films, and PET-MAD relaxed them, and then, with every mass set to 25 u, melted the middle of the stack at 5000 K, held it at 3200 K for 4.5 ps, cooled it to 1400 K in 9 ps and then to 100 K, and relaxed it. r²SCAN at 500 eV (PAW, Γ point, dipole correction) then relaxed it for up to 12 steps, towards 0.12 eV/Å. Atoms tagged 0 stayed where the potentials put them, and those tagged 2 moved as one body. The undoped stacks' and crystalline oxides' values were calculated beforehand in the DFT code, with the same PAW files. A threshold shift is the vacuum step of a blank, which is the same stack with a layer of HfO₂, less this stack's. In trials with P alone, no chain of bonds joined the silica to the hafnia in 3 of 16 cells. The shift of such a cell is that of two separate faces with the oxide between them, and not of a bonded gate stack.", "check_against_measurements": "This method missed its check: for six elements, differences between mean shifts were 0.32 V off, where 0.25 was allowed and predicting no change gives 0.44. That supports a large change's direction, and not its size. The other quantities are unchecked. Measured with Al alone, in other stacks: +40 mV for each 10¹⁴/cm² (Suarez-Segovia et al., IEEE Electron Device Letters), and +0.12 V for 0.56 nm of its oxide (Zheng et al., IEEE Transactions on Electron Devices, 2022). No measured shift was compared for P.", "limits": "There is no silicon channel, gate metal or fixed charge, and the layer was put at the interface by hand. The potentials have no explicit long-range electrostatics. PET-MAD's energies favour large dipoles more than r²SCAN's do, so it probably exaggerates differences between layers. The slab's free faces can set its gap. The melt's height is fixed by an assumed volume for each oxide, which the added thickness mostly repeats.", "note": "This is one small glass. Its step scatters from glass to glass by 0.6 to 1.2 V, depending on the layer, so only the mean of many is a prediction. A state's shares are as the DFT code divides it among the atoms, and another division would give other shares.", "zero_of_the_shifts": "The blank only adds HfO₂ to HfO₂, which should shift nothing, yet its vacuum step lies 0.26 ± 0.05 V from that of the stack with no layer, for an unknown cause. So the zero of these shifts is unsure by about that much, and those from the blank were mostly more negative than the measured ones.", "threshold_shift_of_all_cells_V": {"mean": 0.041, "standard_error": 0.094, "cells": 127, "mean_from_the_stack_with_no_layer": 0.302}, "r2SCAN": {"vacuum_step_hafnia_less_silica_eV": 1.409, "slab_gap_eV": 1.374, "highest_filled_state_shares": {"O": 0.94, "Si": 0.0, "Hf": 0.05, "Al": 0.0, "P": 0.01}, "lowest_empty_state_shares": {"O": 0.49, "Si": 0.5, "Hf": 0.0, "Al": 0.0, "P": 0.0}, "threshold_shift_V": -3.054, "largest_force_left_eV_per_angstrom": 0.084, "dopants": {"Al": {"effective_coordination_number": 4.2, "oxygen_bond_angstrom": 1.793, "share_of_its_oxygens_on_Si": 0.15, "share_of_its_oxygens_on_Hf": 0.85}, "P": {"effective_coordination_number": 3.83, "oxygen_bond_angstrom": 1.534, "share_of_its_oxygens_on_Si": 0.12, "share_of_its_oxygens_on_Hf": 0.38}}, "Si_O_Si_bridges": 41, "oxygens_on_one_Si": 13, "O_O_bonds": 0}, "structure_from_the_learned_potentials": {"cell_angstrom": [10.5, 10.5, 29.0], "elements": "O Si Si O O Si Si O O Si O O Si O O O O O Si O O O O O O O O O Si O O Si O O O Si Si O O O Si O O O Si O O Si O O Si Si Si O Si O O O O Si O O Si Si Si O Si Si O O O O O O Hf O Hf Hf O O O O Hf Hf O Hf O O O O O O Hf Hf O O Hf Hf O O Hf O O Hf Hf O O O O Hf Hf O O Hf O O Hf O O O O O Hf O O Hf O Hf O Hf O O O O Hf O O O Hf O O O O Hf Al O O O P O Al Al O O Al O O O O O P O O Al O Al", "tags": "0111010000010110100011110101010100000000111101111010001110010101110110011122112221212211122212112211221222211112112111221212121112222212112211211111111111111111111111", "positions_angstrom": [[0.079, 10.281, 7.677], [8.408, 3.568, 11.413], [7.213, 5.938, 10.371], [0.782, 3.662, 9.798], [1.404, 2.57, 7.474], [6.787, 3.572, 9.025], [5.028, 10.358, 7.042], [2.867, 2.865, 5.363], [10.083, 4.404, 7.697], [9.795, 4.608, 6.086], [2.537, 8.238, 8.446], [7.002, 5.189, 8.937], [1.362, 2.436, 5.852], [8.869, 8.727, 12.047], [4.558, 0.786, 10.975], [9.0, 10.304, 5.518], [7.452, 7.478, 10.088], [5.268, 10.115, 8.621], [1.043, 3.939, 8.273], [8.203, 4.44, 5.734], [7.024, 10.096, 10.555], [5.866, 5.547, 11.224], [1.741, 1.819, 11.118], [9.152, 9.158, 9.456], [4.459, 1.349, 6.738], [0.991, 9.386, 15.247], [0.972, 0.906, 5.462], [4.923, 8.685, 10.923], [0.024, 10.211, 6.04], [2.083, 5.599, 12.419], [4.045, 9.175, 6.509], [7.581, 3.892, 14.15], [6.815, 3.069, 7.518], [0.403, 8.743, 5.519], [2.076, 5.134, 7.879], [9.358, 0.05, 8.73], [3.682, 5.298, 8.1], [0.218, 3.483, 5.325], [10.279, 6.094, 5.636], [7.656, 1.917, 5.399], [4.744, 4.52, 10.718], [10.198, 6.528, 12.918], [8.449, 5.2, 11.139], [3.95, 3.88, 12.01], [0.621, 7.326, 6.259], [3.792, 5.367, 9.707], [7.394, 3.289, 12.63], [5.422, 10.142, 10.248], [5.468, 9.721, 13.114], [2.228, 7.192, 6.048], [1.956, 9.429, 13.981], [4.264, 2.882, 6.21], [7.805, 0.562, 6.264], [8.265, 0.832, 7.809], [0.323, 2.287, 10.591], [7.893, 2.921, 10.001], [5.385, 3.32, 9.84], [6.435, 10.212, 6.259], [4.238, 3.925, 7.467], [1.084, 6.869, 12.284], [4.31, 6.599, 7.347], [1.038, 7.241, 10.565], [3.308, 7.849, 7.057], [3.049, 4.62, 13.268], [1.193, 7.631, 9.064], [10.017, 1.148, 9.758], [7.058, 3.302, 5.947], [8.097, 8.857, 10.682], [3.478, 9.266, 14.864], [5.545, 3.432, 5.33], [0.199, 7.421, 7.843], [9.833, 2.892, 11.73], [4.231, 0.068, 20.038], [3.918, 8.784, 17.918], [4.203, 3.705, 22.149], [0.321, 3.708, 23.624], [5.424, 8.959, 19.366], [3.281, 1.603, 12.272], [5.618, 5.46, 21.666], [3.088, 5.455, 21.861], [2.762, 0.204, 23.672], [6.16, 3.679, 15.021], [6.866, 1.954, 23.25], [8.172, 10.157, 18.337], [8.34, 5.455, 21.861], [6.867, 8.953, 23.25], [8.092, 8.188, 15.139], [2.784, 7.172, 16.222], [7.803, 5.468, 14.062], [8.012, 7.203, 23.673], [5.572, 3.708, 23.621], [5.615, 1.958, 21.664], [7.12, 1.975, 16.265], [1.618, 8.952, 23.251], [5.396, 7.193, 15.48], [9.702, 7.174, 20.079], [1.617, 5.454, 23.252], [4.204, 7.205, 22.15], [4.614, 5.423, 17.945], [10.43, 3.806, 19.809], [1.617, 1.954, 23.249], [0.321, 0.208, 23.623], [2.524, 1.057, 16.343], [9.454, 3.705, 22.149], [9.453, 7.206, 22.15], [0.32, 7.209, 23.626], [0.366, 1.958, 21.666], [7.63, 4.832, 19.269], [9.428, 10.435, 19.917], [2.205, 9.394, 16.858], [5.908, 5.566, 19.659], [3.09, 8.954, 21.861], [10.22, 5.312, 17.804], [5.354, 5.186, 16.024], [8.012, 0.203, 23.672], [4.621, 3.815, 19.92], [8.415, 7.297, 13.485], [6.597, 8.97, 17.587], [2.762, 7.202, 23.674], [3.089, 1.956, 21.86], [8.586, 1.087, 17.155], [8.339, 8.955, 21.861], [3.055, 6.886, 18.224], [2.763, 3.704, 23.675], [9.246, 8.472, 18.031], [9.453, 0.206, 22.148], [6.607, 0.225, 19.452], [8.613, 6.402, 18.548], [3.265, 2.164, 18.697], [4.202, 0.205, 22.148], [5.57, 0.209, 23.622], [0.368, 5.459, 21.667], [8.339, 1.956, 21.86], [5.57, 7.208, 23.625], [0.142, 8.891, 19.541], [0.367, 8.958, 21.665], [2.167, 0.178, 13.047], [4.249, 7.162, 19.931], [6.868, 5.454, 23.251], [5.618, 8.958, 21.666], [6.022, 2.53, 17.851], [6.85, 7.344, 19.556], [8.013, 3.704, 23.674], [5.198, 1.773, 19.531], [3.805, 7.331, 14.754], [2.463, 3.25, 13.899], [2.082, 4.897, 18.614], [3.8, 3.663, 16.437], [0.546, 4.235, 18.537], [7.104, 6.147, 16.969], [3.2, 2.392, 15.356], [6.869, 7.803, 16.298], [0.857, 3.009, 17.628], [6.15, 0.416, 15.643], [4.909, 10.462, 14.588], [4.155, 7.564, 12.989], [1.432, 7.952, 18.297], [1.249, 10.447, 18.324], [6.591, 7.606, 12.553], [4.199, 1.5, 14.159], [5.297, 8.364, 12.425], [8.475, 2.924, 15.046], [1.73, 8.142, 13.024], [1.811, 1.562, 17.929], [3.881, 5.466, 14.378], [3.596, 3.85, 18.268]]}, "structure_after_r2SCAN": {"cell_angstrom": [10.5, 10.5, 29.0], "elements": "O Si Si O O Si Si O O Si O O Si O O O O O Si O O O O O O O O O Si O O Si O O O Si Si O O O Si O O O Si O O Si O O Si Si Si O Si O O O O Si O O Si Si Si O Si Si O O O O O O Hf O Hf Hf O O O O Hf Hf O Hf O O O O O O Hf Hf O O Hf Hf O O Hf O O Hf Hf O O O O Hf Hf O O Hf O O Hf O O O O O Hf O O Hf O Hf O Hf O O O O Hf O O O Hf O O O O Hf Al O O O P O Al Al O O Al O O O O O P O O Al O Al", "tags": "0111010000010110100011110101010100000000111101111010001110010101110110011122112221212211122212112211221222211112112111221212121112222212112211211111111111111111111111", "positions_angstrom": [[0.079, 10.281, 7.677], [8.422, 3.558, 11.4], [7.202, 5.924, 10.356], [0.823, 3.638, 9.796], [1.404, 2.57, 7.474], [6.794, 3.562, 9.025], [5.028, 10.358, 7.042], [2.867, 2.865, 5.363], [10.083, 4.404, 7.697], [9.795, 4.608, 6.086], [2.537, 8.238, 8.446], [6.984, 5.176, 8.92], [1.362, 2.436, 5.852], [8.915, 8.624, 12.003], [4.55, 0.72, 10.969], [9.0, 10.304, 5.518], [7.454, 7.452, 10.016], [5.268, 10.115, 8.621], [1.043, 3.939, 8.273], [8.203, 4.44, 5.734], [7.021, 10.038, 10.566], [5.866, 5.492, 11.202], [1.737, 1.746, 11.109], [9.151, 9.157, 9.444], [4.459, 1.349, 6.738], [0.994, 9.168, 15.21], [0.972, 0.906, 5.462], [4.923, 8.607, 10.876], [0.024, 10.211, 6.04], [2.071, 5.451, 12.374], [4.045, 9.175, 6.509], [7.598, 3.767, 14.134], [6.815, 3.069, 7.518], [0.403, 8.743, 5.519], [2.076, 5.134, 7.879], [9.358, 0.05, 8.73], [3.682, 5.298, 8.1], [0.218, 3.483, 5.325], [10.279, 6.094, 5.636], [7.656, 1.917, 5.399], [4.746, 4.459, 10.708], [10.224, 6.419, 12.909], [8.442, 5.192, 11.122], [3.963, 3.784, 11.974], [0.621, 7.326, 6.259], [3.799, 5.324, 9.702], [7.405, 3.214, 12.589], [5.422, 10.084, 10.253], [5.441, 9.6, 13.081], [2.228, 7.192, 6.048], [1.966, 9.279, 13.963], [4.264, 2.882, 6.21], [7.805, 0.562, 6.264], [8.265, 0.832, 7.809], [0.339, 2.27, 10.594], [7.927, 2.927, 9.971], [5.394, 3.272, 9.816], [6.435, 10.212, 6.259], [4.238, 3.925, 7.467], [1.104, 6.748, 12.265], [4.31, 6.599, 7.347], [1.046, 7.155, 10.546], [3.308, 7.849, 7.057], [3.037, 4.476, 13.232], [1.199, 7.607, 9.069], [10.018, 1.144, 9.752], [7.058, 3.302, 5.947], [8.107, 8.806, 10.669], [3.489, 9.092, 14.805], [5.545, 3.432, 5.33], [0.199, 7.421, 7.843], [9.858, 2.907, 11.713], [4.223, -0.225, 19.964], [3.93, 8.516, 17.855], [4.175, 3.387, 22.09], [0.293, 3.39, 23.565], [5.427, 8.682, 19.323], [3.255, 1.477, 12.298], [5.59, 5.142, 21.608], [3.06, 5.137, 21.802], [2.734, -0.114, 23.613], [6.175, 3.522, 14.967], [6.838, 1.636, 23.191], [8.18, 9.913, 18.277], [8.312, 5.138, 21.803], [6.839, 8.636, 23.191], [8.107, 8.048, 15.088], [2.805, 6.959, 16.153], [7.821, 5.348, 14.016], [7.984, 6.886, 23.615], [5.544, 3.39, 23.563], [5.587, 1.64, 21.605], [7.171, 1.793, 16.245], [1.59, 8.635, 23.192], [5.427, 7.026, 15.4], [9.699, 6.876, 20.007], [1.589, 5.136, 23.193], [4.176, 6.888, 22.092], [4.657, 5.181, 17.89], [10.494, 3.497, 19.677], [1.589, 1.636, 23.191], [0.293, -0.11, 23.564], [2.529, 0.824, 16.266], [9.426, 3.387, 22.091], [9.425, 6.889, 22.091], [0.292, 6.892, 23.567], [0.338, 1.641, 21.607], [7.64, 4.556, 19.163], [9.416, 10.142, 19.857], [2.21, 9.134, 16.843], [5.923, 5.277, 19.627], [3.062, 8.636, 21.803], [10.252, 5.062, 17.712], [5.374, 5.02, 15.978], [7.984, -0.114, 23.613], [4.625, 3.533, 19.844], [8.428, 7.172, 13.447], [6.597, 8.733, 17.534], [2.734, 6.884, 23.615], [3.061, 1.639, 21.802], [8.61, 0.855, 17.103], [8.311, 8.638, 21.803], [3.063, 6.613, 18.175], [2.735, 3.386, 23.616], [9.245, 8.213, 17.965], [9.425, -0.112, 22.09], [6.616, -0.049, 19.405], [8.631, 6.134, 18.483], [3.276, 1.896, 18.605], [4.174, -0.112, 22.09], [5.542, -0.108, 23.564], [0.34, 5.142, 21.608], [8.311, 1.638, 21.801], [5.542, 6.89, 23.566], [0.129, 8.605, 19.5], [0.339, 8.64, 21.607], [2.145, 0.042, 13.026], [4.241, 6.875, 19.865], [6.84, 5.136, 23.192], [5.59, 8.64, 21.608], [6.025, 2.277, 17.796], [6.85, 7.056, 19.474], [7.985, 3.386, 23.615], [5.196, 1.476, 19.482], [3.829, 7.166, 14.708], [2.462, 3.086, 13.834], [2.119, 4.639, 18.518], [3.812, 3.467, 16.372], [0.588, 3.974, 18.416], [7.126, 5.926, 16.853], [3.167, 2.208, 15.337], [6.894, 7.6, 16.244], [0.907, 2.78, 17.461], [6.189, 0.255, 15.584], [4.907, 10.312, 14.584], [4.198, 7.396, 12.927], [1.451, 7.694, 18.255], [1.249, 10.204, 18.269], [6.628, 7.543, 12.46], [4.194, 1.346, 14.138], [5.299, 8.254, 12.378], [8.509, 2.806, 15.011], [1.783, 8.013, 12.966], [1.807, 1.317, 17.856], [3.881, 5.309, 14.323], [3.649, 3.583, 18.211]]}, "run_times": ["melt and quench of 2 cells with the learned potential PET-MAD, 64 runs (166 atoms): 2,057 to 5,194 s each on 4 vCPUs (AMD EPYC, Intel Xeon).", "r²SCAN relaxation, 127 runs (166 atoms): 99 to 726 s each on 16 vCPUs (AMD EPYC, Intel Xeon).", "HSE06 single point, 4 runs (166 atoms): 439 to 823 s each on 16 vCPUs (AMD EPYC, Intel Xeon)."]}